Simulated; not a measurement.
{"formula": "Nd(IO3)3", "space_group": "P2_1/c", "property": "electric field gradients and quadrupole couplings", "method": {"name": "r²SCAN", "program": "our DFT code", "known_error": "In our tests on 74 crystals, 83 quadrupole couplings of various elements lay typically 10% from the measured ones, and within 25% four times in five, though small ones can be far off."}, "notes": ["The gradients are for atoms at rest. Vzz is the tensor's principal value of largest size. A coupling is the size of eQVzz/h, for the isotope's tabulated quadrupole moment Q (Stone, IAEA, INDC(NDS)-0833, 2021). A site's number counts its element's sites in the structure's order.", "Spin–orbit coupling is left out, which can move the gradients at and beside I. In our tests it moved some heavy elements' by next to nothing, and Bi's in Bi₂Se₃ by over half.", "Any hyperfine field from the 4f moments of Nd is left out.", "The remaining notes are on the crystal's structure and ground state.", "Nd is calculated as trivalent, with its 4f electrons held in the core, so their moment and levels are left out. Its PAW file is pslibrary's, regenerated with an added f projector that was set by agreement with VASP.", "The gap in r²SCAN is usually too narrow, but the 4f levels that are left out, above all Pr's and Tb's, can really lie inside a wide gap, and make the real one narrower still.", "The ground state's values with spin–orbit coupling are our DFT code's without it, plus the changes that VASP finds in r²SCAN, since our DFT code can't add it with our PAW files that hold 4f electrons in the core."], "caution": "Some of these results are doubtful; see the notes after them.", "structure": {"cell": {"a": 8.866, "b": 5.947, "c": 16.839, "beta": 114.56}, "sites": [["Nd", "4e", 0.1396, 0.2313, 0.0996], ["I", "4e", 0.0703, 0.1863, 0.3507], ["I", "4e", 0.3591, 0.6393, 0.5225], ["I", "4e", 0.4168, 0.5916, 0.801], ["O", "4e", 0.0609, 0.0528, 0.703], ["O", "4e", 0.0931, 0.0894, 0.458], ["O", "4e", 0.0952, 0.609, 0.67], ["O", "4e", 0.1349, 0.5975, 0.4911], ["O", "4e", 0.3338, 0.5892, 0.8829], ["O", "4e", 0.3428, 0.1834, 0.2548], ["O", "4e", 0.3595, 0.0859, 0.9471], ["O", "4e", 0.3702, 0.5003, 0.1329], ["O", "4e", 0.4028, 0.0304, 0.1194]], "relaxed_in": "r²SCAN", "starting_structure": "a calculated one from the Materials Project"}, "values": {"sites": {"Nd": {"Vzz_1e21_V_per_m2": null}, "I1": {"Vzz_1e21_V_per_m2": -55.1, "asymmetry": 0.15, "Vzz_axis": "at 55° to its shortest bond (to O)", "isotope": "127I", "quadrupole_coupling_size_MHz": 917, "highest_NQR_line_MHz": 274}, "I2": {"Vzz_1e21_V_per_m2": -57.9, "asymmetry": 0.2, "Vzz_axis": "at 53° to its shortest bond (to O)", "isotope": "127I", "quadrupole_coupling_size_MHz": 963, "highest_NQR_line_MHz": 287}, "I3": {"Vzz_1e21_V_per_m2": -54.1, "asymmetry": 0.12, "Vzz_axis": "at 58° to its shortest bond (to O)", "isotope": "127I", "quadrupole_coupling_size_MHz": 900, "highest_NQR_line_MHz": 269}, "O1": {"Vzz_1e21_V_per_m2": 13.9, "asymmetry": 0.08, "isotope": "17O", "quadrupole_coupling_size_MHz": 8.58, "highest_NQR_line_MHz": 2.57}, "O2": {"Vzz_1e21_V_per_m2": 14.5, "asymmetry": 0.13, "isotope": "17O", "quadrupole_coupling_size_MHz": 8.99, "highest_NQR_line_MHz": 2.69}, "O3": {"Vzz_1e21_V_per_m2": 13.5, "asymmetry": 0.28, "isotope": "17O", "quadrupole_coupling_size_MHz": 8.36, "highest_NQR_line_MHz": 2.47}, "O4": {"Vzz_1e21_V_per_m2": 13.1, "asymmetry": 0.2, "isotope": "17O", "quadrupole_coupling_size_MHz": 8.12, "highest_NQR_line_MHz": 2.42}, "O5": {"Vzz_1e21_V_per_m2": 14.5, "asymmetry": 0.2, "isotope": "17O", "quadrupole_coupling_size_MHz": 8.98, "highest_NQR_line_MHz": 2.67}, "O6": {"Vzz_1e21_V_per_m2": 14.6, "asymmetry": 0.02, "isotope": "17O", "quadrupole_coupling_size_MHz": 9.07, "highest_NQR_line_MHz": 2.72}, "O7": {"Vzz_1e21_V_per_m2": 13.8, "asymmetry": 0.46, "isotope": "17O", "quadrupole_coupling_size_MHz": 8.57, "highest_NQR_line_MHz": 2.47}, "O8": {"Vzz_1e21_V_per_m2": 14.3, "asymmetry": 0.1, "isotope": "17O", "quadrupole_coupling_size_MHz": 8.83, "highest_NQR_line_MHz": 2.65}, "O9": {"Vzz_1e21_V_per_m2": 14.8, "asymmetry": 0.04, "isotope": "17O", "quadrupole_coupling_size_MHz": 9.15, "highest_NQR_line_MHz": 2.74}}}, "ground_state": {"method": "r²SCAN", "program": "our DFT code", "energy_above_hull_meV_per_atom": 0, "magnetic_order_without_4f_moments": "none"}, "notes_on_the_results": {"notes": ["In 10²¹ V/m², Vzz comes out as −8.96 (asymmetry 0.91) at Nd. That isn't given as a value, since the 4f electrons are frozen as a round shell, which leaves out their own gradient.", "By Löwdin's projections, I1's p orbital along the axis of Vzz holds 1.14 electrons, and the two across it 0.83 each on average; I2's p orbital along the axis of Vzz holds 1.14 electrons, and the two across it 0.83 each on average; I3's p orbital along the axis of Vzz holds 1.17 electrons, and the two across it 0.84 each on average. These counts move charge from anions to cations, so they compare only between sites with like neighbours, and to about 0.03 electron. In our tests such counts followed large changes of a gradient, but not always those of about 10%.", "Where the asymmetry is near 1, Vzz's sign and axis say little."]}, "run_times": {"this_property": ["Our DFT code, r²SCAN single point with electric field gradients (52 atoms, 60 k-points): 49 s on 16 vCPUs (AMD EPYC).", "Our DFT code, r²SCAN single point (52 atoms, 60 k-points): 78 s on 16 vCPUs (AMD EPYC).", "Together these used 34 vCPU-minutes."]}}